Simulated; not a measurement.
{"formula": "NbFeB2", "space_group": "Pnma", "property": "magnetic moments under pressure", "method": {"name": "r²SCAN, from cells of slightly less and more volume with the shape and atoms relaxed, at 0 K", "program": "dft", "known_error": "In our tests of r²SCAN on three strongly magnetic metals, the net moment's fall with pressure was within 12% of the measured one in two of them, but three times too small in YFe₂, and in 29 crystals whose d ln m/d ln V was 1 or more, another meta-GGA found no magnetic order in half, and typically differed by a factor of two in the rest."}, "notes": ["The remaining notes are on the crystal's structure and ground state.", "r²SCAN puts the magnetic metals Cr, Fe and Co too low in energy beside many of their compounds, so one that has been made can seem unstable, most of all where that element is among its competing phases.", "r²SCAN can give a metal moments that are too large, or that the real one lacks, and can choose the wrong order."], "values": {"log_moment_slope_with_log_volume": 1.53, "hydrostatic_bulk_modulus_GPa": 255}, "structure": {"cell": {"a": 6.159, "b": 3.077, "c": 8.272}, "sites": [["Nb", "4c", 0.1352, 0.25, 0.1345], ["Fe", "4c", 0.4911, 0.25, 0.891], ["B", "4c", 0.165, 0.25, 0.8308], ["B", "4c", 0.2493, 0.25, 0.4231]], "relaxed_in": "r²SCAN", "starting_structure": "a calculated one, made by putting other elements into a structure from the Materials Project or the Crystallography Open Database and relaxing it with the learned potential PET-OMat"}, "ground_state": {"method": "r²SCAN", "program": "dft", "energy_above_hull_meV_per_atom": 12, "magnetic_order": "antiferromagnetic"}, "notes_on_the_results": {"notes": ["With 2% less and more volume (steps of 0.02 in ln V), and the shape and atoms relaxed, in the same magnetic order, the pressure changes by +5.30 and −4.88 GPa, which is a bulk modulus of 255 GPa. Each 1% of volume changes a by 0.38%, b by 0.29% and c by 0.32%.", "The integral of the spin density's size, which is 0.66 μB per atom, changes by −3.15% when squeezed and by +2.97% when stretched, so d ln m/d ln V is 1.53."]}, "run_times": {"this_property": ["r²SCAN relaxation in a fixed cell, 6 runs (16 atoms, 560 k-points, spin-polarised): from 45 s (2 steps) to 96 s (4 steps) on 16 vCPUs (Intel Xeon), summing to 7.0 min."]}}